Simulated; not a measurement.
{"material": "amorphous SiO₂/largely crystalline HfO₂ with an oxide layer of 50% Nd and 50% Sc, at 3.6×10¹⁴ cations/cm²", "family": "thinner and thicker dipole layers between amorphous silica and largely crystalline hafnia", "design": {"dopant": "Sc", "codopant": "Nd", "share": 50, "cations": 4}, "added_cations_1e14_per_cm2": {"Nd": 1.81, "Sc": 1.81}, "method": "Learned potentials made this structure. NEP89 quenched the two films, and PET-MAD relaxed them, and then, with every mass set to 25 u, melted the middle of the stack at 5000 K, held it at 3200 K for 4.5 ps, cooled it to 1400 K in 9 ps and then to 100 K, and relaxed it. r²SCAN in our DFT code at 500 eV (PAW, Γ point, dipole correction) then relaxed it for up to 12 steps, towards 0.12 eV/Å. Atoms tagged 0 stayed where the potentials put them, and those tagged 2 moved as one body. The undoped stacks' and crystalline oxides' values were calculated beforehand in our DFT code, with the same PAW files. A threshold shift is the vacuum step of a blank, which is the same stack with a layer of HfO₂, less this stack's. The learned potential is poor for open 4f shells, so it melted La in place of Nd, and only the DFT relaxation tells the two apart. There Nd is trivalent, with its 4f electrons held in the core, so their levels are left out of the gap. The blank's layer has as many cations as this one. What HSE06 adds to the blank is taken from a blank with eight. No cell was tested for whether bonds still join the silica to the hafnia.", "check_against_measurements": "At this dose the method failed its check. With La, Al and Y, mean shifts from the blank were 0.165 V off, where predicting no shift gives 0.166, though the three came out in the measured order. From the stack with no layer, which wasn't the check's zero, they were 0.05 V off. The measured values were interpolated or scaled from other doses, and the other elements and quantities are unchecked at this one. No measured shift was compared for Nd. Measured with Sc alone, in other stacks: −0.05 V for a whole film of its oxide, with fixed charge taken out (Adachi et al., ECS Transactions 11(4), 157, 2007).", "limits": "There is no silicon channel, gate metal or fixed charge, and the layer was put at the interface by hand. The potentials have no explicit long-range electrostatics. PET-MAD's energies favour large dipoles more than r²SCAN's do, so it probably exaggerates differences between layers. The slab's free faces can set its gap. The melt's height is fixed by an assumed volume for each oxide, which the added thickness mostly repeats.", "note": "This is one small glass. Its step scatters from glass to glass by 0.6 to 1.2 V, depending on the layer, so only the mean of many is a prediction. A state's shares are as our DFT code divides it among the atoms, and another division would give other shares.", "caution": "Some of these results are doubtful; see the notes after them.", "zero_of_the_shifts": "The blank only adds HfO₂ to HfO₂, which should shift nothing, yet its vacuum step lies 0.21 ± 0.05 V from that of the stack with no layer, for an unknown cause. So the zero of these shifts is unsure by about that much, and those from the blank were mostly more negative than the measured ones.", "threshold_shift_of_all_cells_V": {"mean": -0.239, "standard_error": 0.07, "cells": 127, "mean_from_the_stack_with_no_layer": -0.028}, "r2SCAN": {"vacuum_step_hafnia_less_silica_eV": -1.813, "slab_gap_eV": 3.878, "highest_filled_state_shares": {"Si": 0.01, "O": 0.93, "Hf": 0.01, "Nd": 0.04, "Sc": 0.0}, "lowest_empty_state_shares": {"Si": 0.0, "O": 0.42, "Hf": 0.56, "Nd": 0.01, "Sc": 0.0}, "threshold_shift_V": 1.147, "largest_force_left_eV_per_angstrom": 0.067, "dopants": {"Nd": {"effective_coordination_number": 4.52, "oxygen_bond_angstrom": 2.373, "share_of_its_oxygens_on_Si": 0.55, "share_of_its_oxygens_on_Hf": 0.73}, "Sc": {"effective_coordination_number": 4.68, "oxygen_bond_angstrom": 2.031, "share_of_its_oxygens_on_Si": 0.75, "share_of_its_oxygens_on_Hf": 0.38}}, "Si_O_Si_bridges": 42, "oxygens_on_one_Si": 12, "O_O_bonds": 0}, "structure_from_the_learned_potentials": {"cell_angstrom": [10.5, 10.5, 28.0], "elements": "Si O Si O O O O O O Si O O Si O O O Si O O O Si O O O Si O O O O O Si O Si Si Si Si Si Si O O O O O Si Si O O O Si O O Si O Si Si O O Si O Si O O O O Si O O O O O Si O O O O Hf O O O O Hf O O Hf O Hf Hf O O O O O Hf O Hf O Hf O Hf Hf Hf O Hf O Hf O Hf O Hf O O Hf O O Hf O Hf O O O O O O Hf Hf Hf Hf O O O O Hf O O O O O O O O O Hf O O Nd O Sc O O O Nd Sc O O", "tags": "1101011001111011100000001111101011110001110010010010100110011011100100011222211212221212111121121112121222112221121122111211122112222222111122121111111111", "positions_angstrom": [[0.24, 3.749, 13.77], [0.745, 2.759, 14.996], [9.562, 9.841, 6.672], [9.435, 3.302, 12.996], [8.583, 8.67, 6.063], [1.454, 3.84, 12.659], [3.57, 9.763, 12.698], [3.155, 3.699, 8.227], [9.185, 4.072, 5.967], [3.81, 6.682, 11.079], [2.279, 1.408, 12.103], [9.868, 0.109, 10.894], [7.864, 8.251, 9.857], [2.905, 9.26, 7.959], [3.397, 0.096, 10.09], [5.864, 3.291, 10.164], [2.907, 9.151, 9.564], [1.441, 1.63, 7.662], [7.373, 2.01, 6.146], [2.531, 6.176, 7.677], [7.741, 3.559, 6.598], [5.068, 5.57, 7.956], [2.299, 7.861, 5.736], [6.284, 1.317, 8.418], [7.976, 0.488, 14.23], [1.414, 2.937, 10.023], [9.492, 8.179, 10.023], [5.175, 6.063, 11.696], [7.843, 0.639, 12.607], [8.574, 0.166, 7.688], [9.994, 8.881, 13.957], [7.752, 3.458, 8.253], [3.585, 0.462, 11.64], [6.964, 2.508, 9.303], [5.125, 2.914, 11.569], [8.284, 0.457, 11.063], [7.122, 0.737, 7.161], [2.515, 6.272, 6.059], [0.587, 4.054, 7.682], [0.194, 8.788, 12.481], [3.628, 3.48, 11.417], [3.928, 8.037, 10.155], [2.121, 0.061, 5.758], [1.067, 1.28, 6.093], [6.571, 6.745, 12.221], [4.037, 5.784, 5.582], [10.129, 0.573, 5.759], [1.426, 8.936, 10.171], [3.575, 5.255, 8.511], [0.416, 9.106, 7.183], [5.862, 3.411, 12.862], [7.108, 8.424, 6.762], [2.509, 4.127, 16.858], [5.492, 5.781, 6.396], [1.964, 9.177, 6.633], [7.436, 9.736, 10.393], [4.969, 1.285, 11.724], [1.657, 3.068, 8.399], [7.347, 8.009, 8.322], [2.123, 2.95, 11.484], [7.327, 7.09, 10.818], [6.373, 9.893, 6.603], [2.743, 6.859, 12.259], [3.28, 5.579, 10.029], [0.007, 9.11, 10.878], [0.985, 2.749, 5.384], [1.237, 5.369, 5.511], [8.025, 1.862, 10.331], [6.233, 7.219, 6.13], [6.572, 4.59, 6.07], [0.334, 4.105, 6.081], [8.771, 7.913, 14.084], [0.744, 8.472, 14.98], [2.35, 8.307, 20.795], [0.587, 3.374, 22.61], [4.098, 7.194, 21.082], [5.844, 5.787, 20.596], [2.4, 1.591, 16.901], [4.374, 9.69, 18.332], [7.603, 0.567, 22.547], [6.03, 0.365, 18.484], [4.094, 3.378, 22.609], [0.593, 0.565, 22.553], [4.092, 1.943, 21.084], [5.694, 6.989, 17.017], [0.598, 7.191, 21.089], [9.244, 5.812, 18.495], [7.59, 3.377, 22.606], [7.542, 1.816, 18.985], [0.19, 9.734, 18.179], [2.314, 9.387, 16.974], [0.155, 5.298, 14.362], [9.341, 4.526, 22.183], [9.546, 10.406, 14.416], [5.949, 5.623, 18.379], [2.337, 0.53, 20.599], [9.228, 0.595, 18.494], [2.295, 6.811, 16.866], [7.448, 2.969, 16.771], [2.34, 4.526, 22.184], [2.4, 0.295, 18.453], [5.842, 3.058, 20.789], [0.647, 8.108, 17.14], [4.091, 5.818, 22.55], [0.588, 1.94, 21.081], [4.105, 8.626, 22.61], [5.113, 9.384, 14.074], [9.372, 2.073, 17.088], [5.844, 4.528, 22.178], [7.598, 8.626, 22.608], [5.849, 8.31, 20.787], [4.037, 8.049, 17.177], [7.804, 4.467, 18.195], [9.342, 5.786, 20.603], [2.353, 5.496, 18.47], [0.748, 1.682, 18.883], [9.352, 9.779, 22.179], [9.352, 8.308, 20.795], [0.418, 4.489, 18.274], [4.001, 1.661, 18.96], [4.129, 0.454, 14.971], [0.603, 8.623, 22.616], [5.685, 4.163, 16.852], [4.151, 2.986, 17.39], [0.776, 2.895, 17.081], [7.594, 1.942, 21.077], [5.851, 9.776, 22.179], [7.595, 6.871, 19.018], [0.639, 6.998, 18.918], [5.846, 0.534, 20.596], [7.59, 5.819, 22.556], [7.598, 7.194, 21.083], [4.095, 0.567, 22.552], [2.34, 3.054, 20.798], [9.347, 0.533, 20.592], [2.335, 5.782, 20.6], [4.005, 8.08, 15.102], [5.798, 1.67, 17.004], [3.922, 6.937, 18.929], [6.856, 10.014, 14.811], [0.592, 5.815, 22.56], [2.35, 9.776, 22.184], [7.695, 9.925, 18.038], [9.341, 3.061, 20.79], [2.288, 6.503, 14.288], [9.572, 6.818, 16.742], [8.815, 6.139, 14.846], [8.045, 4.4, 15.472], [4.118, 4.42, 18.806], [6.081, 8.092, 12.935], [2.109, 0.396, 14.682], [7.608, 3.661, 13.603], [7.459, 5.747, 13.17], [7.738, 1.946, 14.898]]}, "structure_after_r2SCAN": {"cell_angstrom": [10.5, 10.5, 28.0], "elements": "Si O Si O O O O O O Si O O Si O O O Si O O O Si O O O Si O O O O O Si O Si Si Si Si Si Si O O O O O Si Si O O O Si O O Si O Si Si O O Si O Si O O O O Si O O O O O Si O O O O Hf O O O O Hf O O Hf O Hf Hf O O O O O Hf O Hf O Hf O Hf Hf Hf O Hf O Hf O Hf O Hf O O Hf O O Hf O Hf O O O O O O Hf Hf Hf Hf O O O O Hf O O O O O O O O O Hf O O Nd O Sc O O O Nd Sc O O", "tags": "1101011001111011100000001111101011110001110010010010100110011011100100011222211212221212111121121112121222112221121122111211122112222222111122121111111111", "positions_angstrom": [[0.223, 3.892, 13.694], [0.723, 2.863, 14.891], [9.562, 9.841, 6.672], [9.398, 3.46, 12.946], [8.583, 8.67, 6.063], [1.42, 3.962, 12.579], [3.428, 9.826, 12.706], [3.155, 3.699, 8.227], [9.185, 4.072, 5.967], [3.791, 6.726, 11.057], [2.213, 1.486, 12.128], [9.874, 0.165, 10.841], [7.868, 8.28, 9.844], [2.905, 9.26, 7.959], [3.346, 0.153, 10.091], [5.846, 3.275, 10.169], [2.908, 9.188, 9.559], [1.441, 1.63, 7.662], [7.373, 2.01, 6.146], [2.531, 6.176, 7.677], [7.741, 3.559, 6.598], [5.068, 5.57, 7.956], [2.299, 7.861, 5.736], [6.284, 1.317, 8.418], [7.929, 0.595, 14.183], [1.373, 2.951, 10.008], [9.493, 8.216, 10.011], [5.159, 6.122, 11.67], [7.832, 0.693, 12.56], [8.574, 0.166, 7.688], [9.962, 9.031, 13.891], [7.752, 3.458, 8.253], [3.496, 0.52, 11.644], [6.953, 2.518, 9.294], [5.09, 2.922, 11.566], [8.289, 0.494, 11.023], [7.122, 0.737, 7.161], [2.515, 6.272, 6.059], [0.587, 4.054, 7.682], [0.21, 8.909, 12.448], [3.602, 3.484, 11.362], [3.943, 8.089, 10.147], [2.121, 0.061, 5.758], [1.067, 1.28, 6.093], [6.525, 6.845, 12.194], [4.037, 5.784, 5.582], [10.129, 0.573, 5.759], [1.425, 8.96, 10.145], [3.575, 5.255, 8.511], [0.416, 9.106, 7.183], [5.8, 3.455, 12.86], [7.108, 8.424, 6.762], [2.454, 4.275, 16.772], [5.492, 5.781, 6.396], [1.964, 9.177, 6.633], [7.441, 9.77, 10.366], [4.909, 1.294, 11.774], [1.657, 3.068, 8.399], [7.347, 8.009, 8.322], [2.084, 3.016, 11.459], [7.333, 7.132, 10.814], [6.373, 9.893, 6.603], [2.705, 6.918, 12.204], [3.277, 5.607, 10.02], [0.01, 9.166, 10.834], [0.985, 2.749, 5.384], [1.237, 5.369, 5.511], [8.033, 1.903, 10.311], [6.233, 7.219, 6.13], [6.572, 4.59, 6.07], [0.334, 4.105, 6.081], [8.763, 8.035, 13.97], [0.722, 8.659, 14.916], [2.286, 8.483, 20.684], [0.524, 3.55, 22.5], [4.035, 7.37, 20.971], [5.781, 5.963, 20.486], [2.321, 1.727, 16.774], [4.328, 9.861, 18.214], [7.54, 0.743, 22.436], [5.986, 0.52, 18.377], [4.031, 3.554, 22.498], [0.53, 0.741, 22.442], [4.029, 2.119, 20.973], [5.64, 7.145, 16.926], [0.535, 7.367, 20.978], [9.183, 5.99, 18.387], [7.527, 3.552, 22.496], [7.496, 1.982, 18.876], [0.195, 9.925, 18.141], [2.262, 9.55, 16.862], [0.154, 5.428, 14.326], [9.278, 4.702, 22.073], [9.507, 10.534, 14.395], [5.905, 5.781, 18.273], [2.274, 0.706, 20.488], [9.186, 0.761, 18.394], [2.225, 6.976, 16.776], [7.405, 3.109, 16.69], [2.277, 4.702, 22.073], [2.338, 0.461, 18.34], [5.779, 3.234, 20.678], [0.596, 8.283, 17.079], [4.028, 5.993, 22.439], [0.525, 2.116, 20.971], [4.042, 8.802, 22.5], [5.059, 9.52, 14.008], [9.327, 2.224, 16.99], [5.78, 4.703, 22.067], [7.535, 8.802, 22.497], [5.786, 8.486, 20.676], [3.982, 8.207, 17.084], [7.76, 4.635, 18.106], [9.278, 5.962, 20.492], [2.292, 5.652, 18.365], [0.7, 1.887, 18.781], [9.288, 9.955, 22.069], [9.289, 8.484, 20.684], [0.35, 4.675, 18.141], [3.935, 1.837, 18.851], [4.129, 0.584, 14.92], [0.54, 8.799, 22.505], [5.65, 4.318, 16.759], [4.106, 3.151, 17.282], [0.719, 3.061, 16.971], [7.531, 2.118, 20.967], [5.788, 9.952, 22.068], [7.535, 7.046, 18.911], [0.579, 7.179, 18.827], [5.783, 0.71, 20.486], [7.526, 5.995, 22.445], [7.535, 7.369, 20.972], [4.032, 0.743, 22.441], [2.276, 3.23, 20.688], [9.284, 0.709, 20.481], [2.272, 5.958, 20.49], [3.946, 8.202, 15.023], [5.751, 1.826, 16.916], [3.841, 7.112, 18.828], [6.824, 10.101, 14.761], [0.529, 5.991, 22.45], [2.287, 9.952, 22.073], [7.662, 10.091, 17.952], [9.278, 3.237, 20.679], [2.161, 6.784, 14.234], [9.524, 7.015, 16.644], [8.778, 6.273, 14.774], [8.041, 4.525, 15.41], [4.065, 4.588, 18.696], [6.027, 8.21, 12.867], [2.065, 0.537, 14.632], [7.568, 3.786, 13.539], [7.397, 5.86, 13.172], [7.684, 2.062, 14.829]]}, "notes_on_the_results": {"known_limit": "Where our DFT code holds a lanthanide's 4f shell in the core, it uses pslibrary's PAW files with an added f projector. That projector was set by agreement with VASP, so a repeat in VASP isn't wholly independent. "}, "run_times": ["melt and quench of 2 cells with the learned potential PET-MAD, 64 runs (154 atoms): 2,997 to 4,966 s each on 4 vCPUs (AMD EPYC, Intel Xeon).", "r²SCAN relaxation in our DFT code, 128 runs (154 atoms): 98 to 805 s each on 16 vCPUs (AMD EPYC, Intel Xeon).", "HSE06 single point in our DFT code, 4 runs (154 atoms): 372 to 585 s each on 16 vCPUs (AMD EPYC)."]}